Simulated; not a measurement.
{"formula": "AgCuGaF6", "space_group": "C2/c", "property": "Bader charges", "method": {"name": "r²SCAN+U (U = 3 eV on Cu), with Bader's analysis of the density", "program": "our DFT code", "known_error": "In our tests on over 100 crystals, our DFT code's and VASP's mean charges of an element differed by 0.01 e in the median, and by about 0.3 e at most, in perchlorates, where our DFT code's match a calculation with all the electrons."}, "notes": ["A Bader charge is not an oxidation state: in a salt it's usually smaller, and in an alloy it also counts how the atoms share the space.", "Our own script averages the atoms' charges, and gives any maximum of the density on a bond between two like atoms of a non-metal or metalloid to those atoms.", "The remaining notes are on the crystal's structure and ground state.", "In our tests on five chlorides and bromides, the gap in r²SCAN with a U was up to 1.5 eV too narrow. We have tested no fluoride, whose gap may be several eV too narrow.", "r²SCAN+U can choose the wrong magnetic order, or give one to a crystal that really has none.", "Where Cu is beyond divalent, the gap and the moments can be false: r²SCAN with a U gave both to LaCuO₃, whose films are paramagnetic metals (Wang et al., arXiv:2504.07369, 2025).", "With a U, an order of the d orbitals can distort a crystal far more than it really does."], "caution": "The crystal's structure or ground state is in some doubt; see the notes after the results.", "structure": {"cell": {"a": 5.145, "b": 9.208, "c": 10.294, "beta": 90.77}, "sites": [["Ag", "4a", 0, 0, 0], ["Cu", "4e", 0, 0.3303, 0.25], ["Ga", "4e", 0, 0.6633, 0.25], ["F", "8f", 0.1371, 0.4872, 0.6482], ["F", "8f", 0.1838, 0.1886, 0.653], ["F", "8f", 0.2052, 0.181, 0.1409]], "relaxed_in": "r²SCAN+U (U = 3 eV on Cu)", "starting_structure": "a calculated one from the Alexandria database"}, "values": {"mean_charges_e": {"Ag": 0.85, "Cu": 1.45, "Ga": 2.19, "F": -0.75}, "mean_basin_volumes_Å3": {"Ag": 20.3, "Cu": 9.0, "Ga": 6.5, "F": 14.2}}, "ground_state": {"method": "r²SCAN+U", "program": "our DFT code", "energy_above_hull_meV_per_atom": 30, "magnetic_order": "antiferromagnetic", "kind_of_order_is_decided_in_this_method": false}, "notes_on_the_results": {"notes": ["The remaining notes are on the crystal's structure and ground state.", "The crystal's relaxation began in space group P-31c with 18 atoms in the primitive cell, and didn't keep that symmetry.", "The magnetic order is undecided, since the lowest states are too close to rank with confidence.", "The gap depends on the order: in r²SCAN+U and on the same k-points, another state, with a net moment of 1.0 μB per formula unit, has a gap that is 0.07 eV narrower."]}, "run_times": {"this_property": ["Our DFT code, r²SCAN+U single point with Bader charges (18 atoms, 160 k-points, spin-polarised): 46 s on 16 vCPUs (AMD EPYC)."]}}